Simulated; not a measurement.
{"formula": "Ta2Nb5W", "space_group": "I4/mmm", "property": "plasma frequency and Fermi velocity", "method": {"name": "r²SCAN", "program": "The DFT code and BoltzTraP2 26.3.1", "known_error": "In our tests on 28 metals, its plasma frequencies missed the measured ones by 13% in the median and were mostly too high, most of all in the magnets Fe and FeSn, at 1.7 and 2.6 times the measured."}, "notes": ["BoltzTraP2 interpolated the bands from 2326 irreducible k-points. The sums over the Fermi surface are at 300 K, without spin–orbit coupling. The plasma frequency is Drude's, unscreened. All electrons are taken to have one mean free path λ, which isn't calculated. Correlations that make electrons heavier are left out."], "structure": {"cell": {"a": 4.64, "c": 13.154}, "sites": [["Ta", "4e", 0, 0, 0.2509], ["Nb", "2a", 0, 0, 0], ["Nb", "8g", 0, 0.5, 0.1222], ["W", "2b", 0, 0, 0.5]], "relaxed_in": "r²SCAN", "starting_structure": "a calculated one from the Alexandria database"}, "values": {"plasma_frequency_eV": 7.46, "rms_fermi_velocity_1e5_m_per_s": 5.72, "resistivity_times_mean_free_path_1e-16_ohm_m2": 5.35, "lowest_plasma_frequency_eV": 6.69, "highest_plasma_frequency_eV": 7.82, "resistivity_times_mean_free_path_along_best_axis_1e-16_ohm_m2": 4.77, "resistivity_times_mean_free_path_along_worst_axis_1e-16_ohm_m2": 7.07}, "ground_state": {"method": "r²SCAN", "program": "dft", "energy_above_hull_meV_per_atom": 20, "magnetic_order": "none"}, "notes_on_the_results": {"notes": ["The plasma frequency is 7.82 eV in the ab plane and 6.69 along c, with a root mean square of 7.46. On their own k-mesh, these sums have 1.15 states per eV and atom at the Fermi level.", "The resistivity times λ is 4.77 × 10⁻¹⁶ Ω m² in the ab plane and 7.07 along c, with a harmonic mean of 5.35."]}, "run_times": {"this_property": ["r²SCAN single point with band energies, 2 runs (8 atoms, 288 k-points): 12 s (bands at 60 k-points) and 17 s (bands at 153 k-points) on 4 vCPUs (AMD EPYC).", "r²SCAN single point with band energies, 8 runs (8 atoms, 288 k-points): from 10 s (bands at 320 k-points) to 19 s (bands at 1,163 k-points) on 16 vCPUs (AMD EPYC), summing to 1.7 min.", "BoltzTraP2, band interpolation and Boltzmann transport, 5 runs (8 atoms): from 16 s (9 bands, 60 irreducible k-points) to 72 s (10 bands, 2,326 irreducible k-points) on 4 vCPUs (AMD EPYC), summing to 2.5 min.", "Together these used 39 vCPU-minutes."]}}